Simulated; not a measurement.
{"material": "amorphous SiO₂/largely crystalline HfO₂ with an oxide layer of 50% Al and 50% Ba", "family": "dipole layers between amorphous silica and largely crystalline hafnia", "design": {"dopant": "Ba", "codopant": "Al", "share": 50}, "added_cations_1e14_per_cm2": {"Al": 3.63, "Ba": 3.63}, "method": "Learned potentials made this structure. NEP89 quenched the two films, and PET-MAD relaxed them, and then, with every mass set to 25 u, melted the middle of the stack at 5000 K, held it at 3200 K for 4.5 ps, cooled it to 1400 K in 9 ps and then to 100 K, and relaxed it. r²SCAN at 500 eV (PAW, Γ point, dipole correction) then relaxed it for up to 12 steps, towards 0.12 eV/Å. Atoms tagged 0 stayed where the potentials put them, and those tagged 2 moved as one body. The undoped stacks' and crystalline oxides' values were calculated beforehand in the DFT code, with the same PAW files. A threshold shift is the vacuum step of a blank, which is the same stack with a layer of HfO₂, less this stack's.", "check_against_measurements": "This method missed its check: for six elements, differences between mean shifts were 0.32 V off, where 0.25 was allowed and predicting no change gives 0.44. That supports a large change's direction, and not its size. The other quantities are unchecked. Measured with Al alone, in other stacks: +40 mV for each 10¹⁴/cm² (Suarez-Segovia et al., IEEE Electron Device Letters), and +0.12 V for 0.56 nm of its oxide (Zheng et al., IEEE Transactions on Electron Devices, 2022). No measured shift was compared for Ba.", "limits": "There is no silicon channel, gate metal or fixed charge, and the layer was put at the interface by hand. The potentials have no explicit long-range electrostatics. PET-MAD's energies favour large dipoles more than r²SCAN's do, so it probably exaggerates differences between layers. The slab's free faces can set its gap. The melt's height is fixed by an assumed volume for each oxide, which the added thickness mostly repeats.", "note": "This is one small glass. Its step scatters from glass to glass by 0.6 to 1.2 V, depending on the layer, so only the mean of many is a prediction. A state's shares are as the DFT code divides it among the atoms, and another division would give other shares.", "zero_of_the_shifts": "The blank only adds HfO₂ to HfO₂, which should shift nothing, yet its vacuum step lies 0.26 ± 0.05 V from that of the stack with no layer, for an unknown cause. So the zero of these shifts is unsure by about that much, and those from the blank were mostly more negative than the measured ones.", "threshold_shift_of_all_cells_V": {"mean": -0.695, "standard_error": 0.081, "cells": 128, "mean_from_the_stack_with_no_layer": -0.43}, "r2SCAN": {"vacuum_step_hafnia_less_silica_eV": 0.107, "slab_gap_eV": 3.689, "highest_filled_state_shares": {"O": 0.94, "Si": 0.0, "Hf": 0.05, "Ba": 0.01, "Al": 0.0}, "lowest_empty_state_shares": {"O": 0.65, "Si": 0.28, "Hf": 0.01, "Ba": 0.06, "Al": 0.01}, "threshold_shift_V": -1.569, "largest_force_left_eV_per_angstrom": 0.07, "dopants": {"Al": {"effective_coordination_number": 4.17, "oxygen_bond_angstrom": 1.788, "share_of_its_oxygens_on_Si": 0.5, "share_of_its_oxygens_on_Hf": 0.62}, "Ba": {"effective_coordination_number": 5.92, "oxygen_bond_angstrom": 2.748, "share_of_its_oxygens_on_Si": 0.57, "share_of_its_oxygens_on_Hf": 0.64}}, "Si_O_Si_bridges": 41, "oxygens_on_one_Si": 15, "O_O_bonds": 0}, "structure_from_the_learned_potentials": {"cell_angstrom": [10.5, 10.5, 29.0], "elements": "O Si O O O O O O O O O O O Si Si Si O O Si Si O O O O Si Si O Si Si O Si O Si O O O O Si O Si Si O O O Si O O O O O Si O O O O O O O Si O Si O Si O O Si Si Si Si O O O Hf O O Hf Hf O O O O O O O O O O O O Hf O O O Hf O Hf O O O O O O Hf O Hf O O Hf Hf Hf O O Hf O O O Hf Hf O O O O Hf O Hf Hf O Hf O Hf O Hf O O Hf Hf O O O Hf O O O Hf Ba O Ba O Al O O O O Al Al O Al Ba O O Ba O", "tags": "011001110001000011001101111100011001001110000010100101100001111000110011111211222221112122211112112122211122112122221122112121221122211222111212111111111111111111", "positions_angstrom": [[9.02, 7.674, 6.162], [10.184, 8.285, 14.212], [0.824, 7.767, 10.469], [6.569, 7.898, 8.772], [5.704, 0.952, 7.814], [6.765, 0.685, 19.533], [6.024, 8.965, 12.727], [0.859, 2.797, 11.2], [7.184, 9.766, 6.224], [5.627, 4.313, 5.596], [6.888, 3.154, 7.481], [1.475, 5.214, 10.258], [9.786, 10.264, 6.122], [10.114, 6.482, 6.5], [3.222, 9.884, 6.442], [6.782, 3.162, 5.853], [10.11, 1.654, 16.49], [0.721, 6.999, 14.344], [4.653, 4.762, 6.862], [9.652, 3.538, 6.137], [3.324, 6.97, 10.863], [1.658, 0.262, 10.623], [3.261, 10.345, 7.994], [5.765, 2.664, 9.868], [5.169, 8.106, 13.86], [9.974, 7.502, 11.32], [3.955, 8.825, 14.649], [0.702, 5.335, 14.299], [9.175, 4.836, 8.759], [6.327, 1.685, 5.362], [5.993, 0.391, 6.29], [7.052, 9.941, 10.312], [5.852, 3.674, 16.722], [0.166, 2.249, 5.995], [3.303, 5.57, 6.437], [9.704, 4.884, 14.803], [5.41, 5.811, 7.828], [2.508, 6.942, 6.854], [5.635, 0.999, 12.048], [4.508, 6.051, 11.506], [7.743, 8.74, 9.458], [2.224, 7.022, 8.447], [3.272, 8.268, 6.362], [9.987, 6.098, 8.092], [8.67, 9.215, 6.653], [1.891, 0.118, 5.821], [8.647, 7.908, 10.476], [4.352, 3.371, 7.698], [6.417, 3.375, 12.64], [10.084, 5.055, 5.69], [0.534, 0.724, 6.525], [9.65, 4.104, 10.145], [1.067, 7.062, 6.143], [3.0, 1.755, 16.793], [5.833, 6.273, 10.562], [8.748, 9.251, 8.274], [8.274, 3.358, 5.281], [9.363, 3.619, 7.72], [5.638, 2.512, 8.287], [2.741, 1.919, 9.366], [6.605, 10.231, 11.879], [4.246, 4.503, 11.546], [1.979, 6.722, 10.007], [4.597, 10.316, 5.722], [0.81, 0.624, 8.154], [6.348, 6.304, 9.028], [2.214, 1.938, 10.914], [0.388, 4.555, 11.287], [2.168, 0.381, 9.044], [7.698, 5.417, 9.023], [9.806, 5.945, 11.688], [9.959, 8.467, 12.602], [7.667, 8.358, 16.49], [7.258, 8.599, 20.098], [3.535, 6.003, 19.79], [2.056, 0.696, 23.286], [2.046, 9.471, 19.469], [0.334, 3.569, 20.084], [3.805, 7.094, 23.718], [3.805, 9.902, 23.659], [7.304, 9.903, 23.666], [7.307, 1.845, 23.717], [3.806, 4.652, 23.664], [10.441, 6.085, 19.366], [8.296, 6.838, 17.523], [7.581, 6.051, 19.864], [9.045, 4.699, 21.71], [4.863, 6.727, 12.984], [9.054, 7.42, 21.903], [9.054, 0.698, 23.289], [5.554, 9.947, 21.705], [1.342, 0.766, 19.163], [0.043, 9.786, 14.76], [5.58, 9.582, 19.399], [0.288, 8.634, 19.977], [2.056, 5.946, 23.291], [0.962, 4.646, 12.838], [3.381, 6.37, 16.627], [9.044, 9.947, 21.705], [8.775, 7.863, 14.884], [7.303, 4.654, 23.672], [5.554, 4.698, 21.71], [5.556, 0.697, 23.29], [7.398, 3.26, 20.126], [5.5, 5.949, 19.533], [3.837, 8.778, 20.143], [3.805, 1.842, 23.716], [0.306, 3.283, 22.191], [9.174, 3.364, 15.992], [2.676, 2.088, 18.595], [2.053, 4.694, 21.708], [8.81, 2.024, 14.386], [3.807, 8.532, 22.188], [2.056, 2.168, 21.899], [5.556, 7.419, 21.905], [2.053, 9.943, 21.703], [1.749, 5.148, 19.67], [8.976, 4.61, 19.592], [0.303, 9.902, 23.656], [0.306, 7.094, 23.716], [4.226, 0.786, 19.176], [2.689, 9.014, 17.639], [0.306, 8.531, 22.187], [3.871, 3.184, 20.031], [7.305, 3.288, 22.194], [8.923, 7.715, 19.243], [7.307, 7.096, 23.719], [3.806, 3.283, 22.19], [7.134, 3.808, 15.697], [6.93, 1.81, 13.653], [0.307, 1.843, 23.716], [9.054, 5.949, 23.294], [5.558, 2.17, 21.905], [8.78, 9.248, 17.946], [4.133, 8.09, 16.706], [5.556, 5.948, 23.295], [9.056, 2.171, 21.903], [0.304, 4.653, 23.662], [3.375, 2.107, 11.97], [5.7, 2.324, 19.47], [4.499, 3.958, 15.953], [2.055, 7.417, 21.901], [2.221, 4.127, 18.014], [7.305, 8.537, 22.191], [7.448, 5.669, 13.578], [5.758, 4.408, 18.219], [2.874, 0.935, 14.57], [5.426, 7.522, 18.328], [2.974, 4.695, 16.454], [6.074, 2.134, 17.367], [6.077, 7.63, 15.157], [7.956, 0.359, 12.541], [5.539, 1.187, 14.896], [5.034, 2.874, 11.501], [9.423, 0.549, 15.328], [7.8, 10.488, 15.796], [6.23, 0.627, 16.389], [9.284, 1.404, 10.333], [5.748, 9.661, 17.215], [1.721, 4.587, 15.27], [9.284, 1.022, 19.205], [8.929, 3.679, 17.883]]}, "structure_after_r2SCAN": {"cell_angstrom": [10.5, 10.5, 29.0], "elements": "O Si O O O O O O O O O O O Si Si Si O O Si Si O O O O Si Si O Si Si O Si O Si O O O O Si O Si Si O O O Si O O O O O Si O O O O O O O Si O Si O Si O O Si Si Si Si O O O Hf O O Hf Hf O O O O O O O O O O O O Hf O O O Hf O Hf O O O O O O Hf O Hf O O Hf Hf Hf O O Hf O O O Hf Hf O O O O Hf O Hf Hf O Hf O Hf O Hf O O Hf Hf O O O Hf O O O Hf Ba O Ba O Al O O O O Al Al O Al Ba O O Ba O", "tags": "011001110001000011001101111100011001001110000010100101100001111000110011111211222221112122211112112122211122112122221122112121221122211222111212111111111111111111", "positions_angstrom": [[9.02, 7.674, 6.162], [10.456, 8.167, 14.107], [0.865, 7.698, 10.425], [6.569, 7.898, 8.772], [5.704, 0.952, 7.814], [7.238, 0.434, 19.304], [6.141, 8.894, 12.615], [0.88, 2.754, 11.167], [7.184, 9.766, 6.224], [5.627, 4.313, 5.596], [6.888, 3.154, 7.481], [1.497, 5.134, 10.106], [9.786, 10.264, 6.122], [10.114, 6.482, 6.5], [3.222, 9.884, 6.442], [6.782, 3.162, 5.853], [10.638, 1.534, 16.172], [1.035, 6.927, 14.19], [4.653, 4.762, 6.862], [9.652, 3.538, 6.137], [3.336, 6.84, 10.896], [1.689, 0.231, 10.616], [3.261, 10.345, 7.994], [5.783, 2.635, 9.858], [5.394, 7.993, 13.774], [10.017, 7.435, 11.267], [4.198, 8.677, 14.6], [1.001, 5.27, 14.174], [9.175, 4.836, 8.759], [6.327, 1.685, 5.362], [5.993, 0.391, 6.29], [7.092, 9.948, 10.272], [6.217, 3.448, 16.543], [0.166, 2.249, 5.995], [3.303, 5.57, 6.437], [10.004, 4.807, 14.664], [5.41, 5.811, 7.828], [2.508, 6.942, 6.854], [5.705, 0.984, 12.045], [4.554, 5.941, 11.518], [7.76, 8.72, 9.46], [2.224, 7.022, 8.447], [3.272, 8.268, 6.362], [9.987, 6.098, 8.092], [8.67, 9.215, 6.653], [1.891, 0.118, 5.821], [8.677, 7.859, 10.448], [4.352, 3.371, 7.698], [6.596, 3.322, 12.549], [10.084, 5.055, 5.69], [0.534, 0.724, 6.525], [9.67, 4.075, 10.12], [1.067, 7.062, 6.143], [3.528, 1.468, 16.654], [5.83, 6.218, 10.536], [8.748, 9.251, 8.274], [8.274, 3.358, 5.281], [9.363, 3.619, 7.72], [5.638, 2.512, 8.287], [2.747, 1.913, 9.361], [6.672, 10.225, 11.85], [4.313, 4.393, 11.583], [2.02, 6.649, 9.989], [4.597, 10.316, 5.722], [0.81, 0.624, 8.154], [6.348, 6.304, 9.028], [2.25, 1.898, 10.922], [0.471, 4.501, 11.21], [2.168, 0.381, 9.044], [7.698, 5.417, 9.023], [9.874, 5.877, 11.652], [10.063, 8.395, 12.536], [8.03, 8.19, 16.445], [7.734, 8.317, 19.899], [4.033, 5.741, 19.575], [2.557, 0.421, 23.083], [2.527, 9.243, 19.311], [0.826, 3.298, 19.869], [4.306, 6.82, 23.514], [4.306, 9.627, 23.455], [7.804, 9.629, 23.463], [7.807, 1.57, 23.513], [4.306, 4.378, 23.46], [10.93, 5.814, 19.142], [8.719, 6.625, 17.351], [8.097, 5.776, 19.676], [9.546, 4.424, 21.507], [5.003, 6.62, 12.95], [9.555, 7.145, 21.699], [9.555, 0.423, 23.085], [6.054, 9.672, 21.501], [1.798, 0.521, 18.962], [0.391, 9.651, 14.608], [6.054, 9.328, 19.248], [0.79, 8.368, 19.787], [2.556, 5.672, 23.087], [1.199, 4.662, 12.678], [3.774, 6.157, 16.461], [9.545, 9.673, 21.501], [9.082, 7.725, 14.813], [7.804, 4.38, 23.468], [6.055, 4.424, 21.506], [6.057, 0.422, 23.086], [7.886, 2.998, 19.919], [6.005, 5.728, 19.352], [4.323, 8.485, 19.943], [4.306, 1.568, 23.513], [0.807, 3.008, 21.987], [9.6, 3.192, 15.777], [3.151, 1.833, 18.43], [2.554, 4.42, 21.504], [9.154, 1.876, 14.177], [4.308, 8.258, 21.984], [2.557, 1.893, 21.695], [6.056, 7.145, 21.701], [2.553, 9.668, 21.5], [2.246, 4.892, 19.469], [9.468, 4.333, 19.391], [0.804, 9.627, 23.452], [0.807, 6.82, 23.513], [4.675, 0.525, 19.065], [3.084, 8.786, 17.472], [0.807, 8.257, 21.983], [4.354, 2.955, 19.83], [7.806, 3.013, 21.99], [9.429, 7.448, 19.066], [7.808, 6.821, 23.515], [4.307, 3.009, 21.987], [7.477, 3.479, 15.451], [7.178, 1.819, 13.635], [0.808, 1.568, 23.512], [9.555, 5.674, 23.09], [6.058, 1.895, 21.701], [9.262, 9.015, 17.797], [4.533, 7.866, 16.583], [6.057, 5.673, 23.091], [9.556, 1.897, 21.699], [0.805, 4.378, 23.458], [3.418, 2.022, 11.97], [6.173, 2.065, 19.319], [4.881, 3.768, 15.748], [2.556, 7.142, 21.697], [2.681, 3.867, 17.805], [7.806, 8.262, 21.987], [7.673, 5.578, 13.523], [6.232, 4.242, 17.987], [3.104, 0.63, 14.491], [5.93, 7.288, 18.11], [3.352, 4.501, 16.253], [6.427, 1.931, 17.214], [6.38, 7.51, 15.0], [8.057, 0.33, 12.452], [5.868, 0.942, 14.78], [5.126, 2.78, 11.531], [9.778, 0.424, 15.133], [8.211, 10.376, 15.75], [6.59, 0.426, 16.265], [9.285, 1.403, 10.288], [6.152, 9.45, 17.073], [2.033, 4.492, 15.113], [9.759, 0.771, 18.999], [9.315, 3.424, 17.66]]}, "run_times": ["melt and quench of 2 cells with the learned potential PET-MAD, 64 runs (162 atoms): 2,515 to 5,271 s each on 4 vCPUs (AMD EPYC, Intel Xeon).", "r²SCAN relaxation, 128 runs (162 atoms): 84 to 915 s each on 16 vCPUs (AMD EPYC, Intel Xeon).", "HSE06 single point, 4 runs (162 atoms): 379 to 1,149 s each on 16 vCPUs (AMD EPYC, Intel Xeon)."]}